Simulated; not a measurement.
{"material": "amorphous SiO₂/largely crystalline HfO₂ with an oxide layer of 75% Hg and 25% Ta", "family": "dipole layers between amorphous silica and largely crystalline hafnia", "design": {"dopant": "Hg", "codopant": "Ta", "share": 25}, "added_cations_1e14_per_cm2": {"Hg": 5.44, "Ta": 1.81}, "method": "Learned potentials made this structure. NEP89 quenched the two films, and PET-MAD relaxed them, and then, with every mass set to 25 u, melted the middle of the stack at 5000 K, held it at 3200 K for 4.5 ps, cooled it to 1400 K in 9 ps and then to 100 K, and relaxed it. r²SCAN at 500 eV (PAW, Γ point, dipole correction) then relaxed it for up to 12 steps, towards 0.12 eV/Å. Atoms tagged 0 stayed where the potentials put them, and those tagged 2 moved as one body. The undoped stacks' and crystalline oxides' values were calculated beforehand in the DFT code, with the same PAW files. A threshold shift is the vacuum step of a blank, which is the same stack with a layer of HfO₂, less this stack's.", "check_against_measurements": "This method missed its check: for six elements, differences between mean shifts were 0.32 V off, where 0.25 was allowed and predicting no change gives 0.44. That supports a large change's direction, and not its size. The other quantities are unchecked. No measured shift was compared for Hg.", "limits": "There is no silicon channel, gate metal or fixed charge, and the layer was put at the interface by hand. The potentials have no explicit long-range electrostatics. PET-MAD's energies favour large dipoles more than r²SCAN's do, so it probably exaggerates differences between layers. The slab's free faces can set its gap. The melt's height is fixed by an assumed volume for each oxide, which the added thickness mostly repeats.", "note": "This is one small glass. Its step scatters from glass to glass by 0.6 to 1.2 V, depending on the layer, so only the mean of many is a prediction. A state's shares are as the DFT code divides it among the atoms, and another division would give other shares.", "zero_of_the_shifts": "The blank only adds HfO₂ to HfO₂, which should shift nothing, yet its vacuum step lies 0.26 ± 0.05 V from that of the stack with no layer, for an unknown cause. So the zero of these shifts is unsure by about that much, and those from the blank were mostly more negative than the measured ones.", "left_out_of_the_mean_because": "the gap was under 0.2 eV", "r2SCAN": {"vacuum_step_hafnia_less_silica_eV": -0.687, "slab_gap_eV": 0.061, "highest_filled_state_shares": {"Si": 0.0, "O": 0.93, "Hf": 0.07, "Hg": 0.0, "Ta": 0.0}, "lowest_empty_state_shares": {"Si": 0.03, "O": 0.69, "Hf": 0.01, "Hg": 0.27, "Ta": 0.0}, "threshold_shift_V": -0.929, "largest_force_left_eV_per_angstrom": 1.0, "dopants": {"Hg": {"effective_coordination_number": 2.54, "oxygen_bond_angstrom": 2.136, "share_of_its_oxygens_on_Si": 0.5, "share_of_its_oxygens_on_Hf": 0.33}, "Ta": {"effective_coordination_number": 5.24, "oxygen_bond_angstrom": 1.97, "share_of_its_oxygens_on_Si": 0.0, "share_of_its_oxygens_on_Hf": 0.83}}, "Si_O_Si_bridges": 42, "oxygens_on_one_Si": 12, "O_O_bonds": 0}, "structure_from_the_learned_potentials": {"cell_angstrom": [10.5, 10.5, 29.0], "elements": "Si O Si O O O O O O Si O O O O Si Si O Si O Si O O O O Si O Si Si O O Si O O Si Si Si O O O Si O Si O O O Si Si Si Si O O O O O O O O O O O Si Si O O Si O O Si O O O O Hf O O O O O O O O O O O Hf Hf Hf O Hf O O O O O Hf Hf O O Hf O Hf O O O Hf O O O O Hf Hf O O Hf O O O O Hf Hf O O Hf Hf O O Hf O O Hf O O O Hf Hf O O O Hf O Hf O Hf O Hg O O Hg O Ta Hg O O O Hg Hg O O Hg O O Ta O", "tags": "1110101011001010111000011000011000001001101011011110011011100010000111001111212221121112122211122121222212112221222121112112111221111221122122221111111111111111111", "positions_angstrom": [[5.454, 8.299, 11.552], [10.225, 1.31, 10.27], [2.883, 9.65, 11.491], [9.895, 1.526, 6.07], [4.337, 4.944, 13.701], [2.95, 8.216, 5.348], [4.139, 8.945, 12.234], [3.954, 6.67, 8.773], [10.104, 2.468, 12.756], [9.268, 1.962, 11.485], [7.539, 0.433, 5.302], [5.524, 9.154, 5.273], [1.011, 6.863, 11.95], [8.316, 4.594, 7.714], [8.052, 9.801, 11.463], [4.426, 3.384, 8.596], [6.379, 9.504, 18.564], [6.986, 5.283, 8.489], [2.021, 2.427, 10.322], [0.412, 2.685, 6.613], [1.203, 8.597, 7.259], [1.874, 0.763, 8.238], [1.94, 2.366, 6.197], [6.388, 6.768, 8.004], [5.693, 5.704, 13.224], [10.326, 4.081, 6.048], [7.068, 9.426, 5.743], [8.041, 10.284, 8.343], [0.317, 2.795, 8.242], [5.451, 8.404, 9.927], [7.837, 10.012, 19.067], [9.375, 7.399, 7.294], [2.1, 6.208, 6.842], [9.219, 7.242, 5.676], [4.06, 9.236, 6.003], [2.875, 1.327, 7.048], [4.188, 3.295, 20.101], [3.12, 4.274, 8.268], [8.546, 5.795, 5.351], [7.898, 4.692, 11.419], [6.703, 9.165, 12.09], [1.636, 7.568, 6.07], [9.318, 8.918, 11.787], [5.764, 4.244, 8.243], [7.326, 5.394, 10.056], [3.488, 1.938, 10.842], [8.265, 1.59, 6.179], [5.107, 7.741, 8.498], [1.174, 7.344, 10.443], [4.602, 2.843, 10.1], [7.734, 10.003, 9.864], [0.289, 7.352, 5.143], [3.415, 0.221, 6.004], [9.052, 5.565, 12.077], [2.255, 8.585, 10.448], [9.588, 9.929, 8.007], [9.743, 3.242, 18.106], [3.564, 0.351, 10.59], [8.213, 0.83, 11.998], [7.849, 1.303, 7.757], [10.303, 8.498, 8.057], [2.657, 5.803, 8.317], [1.608, 6.06, 9.505], [7.112, 9.356, 7.375], [8.732, 4.411, 6.17], [4.313, 8.902, 7.554], [8.168, 8.371, 5.142], [0.962, 1.742, 9.282], [3.683, 2.256, 12.404], [10.449, 7.979, 9.563], [4.19, 2.051, 7.693], [7.878, 3.098, 5.677], [4.293, 9.94, 18.072], [0.932, 8.234, 15.154], [0.839, 5.901, 20.19], [1.662, 3.708, 14.095], [0.784, 4.276, 23.857], [2.603, 3.568, 18.172], [4.285, 4.277, 23.857], [0.785, 9.526, 23.858], [9.537, 1.867, 21.848], [4.311, 0.747, 20.088], [8.363, 3.196, 10.94], [7.785, 9.525, 23.857], [5.18, 7.068, 16.12], [4.174, 4.835, 18.686], [6.17, 7.542, 19.734], [4.286, 9.525, 23.857], [2.574, 7.604, 19.758], [6.036, 9.843, 22.038], [6.034, 1.87, 21.848], [9.536, 9.842, 22.037], [8.194, 8.534, 19.71], [4.956, 8.986, 16.439], [0.84, 4.684, 18.48], [2.535, 8.375, 23.428], [4.282, 7.085, 23.795], [0.828, 3.216, 19.938], [9.536, 3.126, 23.43], [6.236, 6.526, 14.538], [4.286, 5.71, 22.327], [7.788, 4.276, 23.858], [7.788, 7.084, 23.798], [4.287, 1.836, 23.804], [9.885, 7.357, 19.638], [2.535, 4.594, 22.039], [4.337, 8.62, 19.703], [9.013, 0.331, 18.319], [9.536, 4.59, 22.035], [6.036, 3.125, 23.431], [9.536, 8.374, 23.429], [9.52, 5.717, 18.392], [0.786, 7.084, 23.802], [4.287, 0.463, 22.332], [2.53, 7.121, 21.844], [4.378, 6.108, 20.239], [0.786, 1.835, 23.803], [5.96, 3.818, 18.471], [7.994, 4.458, 18.52], [3.068, 4.602, 15.212], [2.537, 1.873, 21.85], [7.569, 0.607, 20.259], [9.681, 1.886, 19.689], [2.536, 3.127, 23.432], [0.821, 0.77, 20.212], [0.89, 8.514, 20.141], [2.508, 2.007, 19.674], [6.037, 4.593, 22.04], [6.036, 7.118, 21.846], [5.867, 2.174, 19.781], [7.564, 5.951, 20.1], [7.878, 3.024, 19.895], [2.655, 0.818, 17.956], [7.787, 0.46, 22.33], [0.785, 5.712, 22.328], [4.728, 4.815, 16.591], [5.503, 1.459, 17.775], [7.786, 1.834, 23.8], [0.787, 0.462, 22.331], [6.672, 4.561, 12.548], [7.788, 5.709, 22.328], [9.539, 7.118, 21.846], [6.036, 8.375, 23.428], [2.537, 9.846, 22.04], [1.002, 1.209, 16.617], [2.561, 6.135, 18.352], [6.6, 2.062, 15.052], [9.208, 2.35, 15.842], [2.694, 8.588, 17.76], [5.665, 2.911, 16.499], [1.591, 1.644, 13.389], [5.813, 6.617, 18.025], [1.813, 10.213, 12.568], [3.312, 6.72, 15.584], [5.4, 2.097, 13.428], [10.477, 8.506, 13.376], [0.192, 7.708, 17.773], [1.264, 5.374, 16.374], [0.324, 4.824, 12.864], [3.976, 2.738, 15.606], [7.552, 3.735, 16.609], [1.602, 7.359, 16.609], [5.499, 6.762, 12.015]]}, "structure_after_r2SCAN": {"cell_angstrom": [10.5, 10.5, 29.0], "elements": "Si O Si O O O O O O Si O O O O Si Si O Si O Si O O O O Si O Si Si O O Si O O Si Si Si O O O Si O Si O O O Si Si Si Si O O O O O O O O O O O Si Si O O Si O O Si O O O O Hf O O O O O O O O O O O Hf Hf Hf O Hf O O O O O Hf Hf O O Hf O Hf O O O Hf O O O O Hf Hf O O Hf O O O O Hf Hf O O Hf Hf O O Hf O O Hf O O O Hf Hf O O O Hf O Hf O Hf O Hg O O Hg O Ta Hg O O O Hg Hg O O Hg O O Ta O", "tags": "1110101011001010111000011000011000001001101011011110011011100010000111001111212221121112122211122121222212112221222121112112111221111221122122221111111111111111111", "positions_angstrom": [[5.532, 8.433, 11.478], [10.277, 1.26, 10.218], [2.877, 9.672, 11.52], [9.895, 1.526, 6.07], [4.787, 5.0, 13.447], [2.95, 8.216, 5.348], [4.166, 8.94, 12.182], [3.954, 6.67, 8.773], [10.31, 2.896, 12.425], [9.366, 2.031, 11.334], [7.539, 0.433, 5.302], [5.524, 9.154, 5.273], [1.122, 6.677, 11.987], [8.316, 4.594, 7.714], [8.124, 9.892, 11.512], [4.426, 3.384, 8.596], [6.87, 9.688, 18.245], [6.961, 5.313, 8.379], [2.023, 2.438, 10.294], [0.412, 2.685, 6.613], [1.203, 8.597, 7.259], [1.874, 0.763, 8.238], [1.94, 2.366, 6.197], [6.353, 6.781, 7.902], [6.101, 5.852, 13.065], [10.326, 4.081, 6.048], [7.068, 9.426, 5.743], [8.041, 10.284, 8.343], [0.317, 2.795, 8.242], [5.498, 8.48, 9.852], [8.344, 10.17, 18.714], [9.375, 7.399, 7.294], [2.1, 6.208, 6.842], [9.219, 7.242, 5.676], [4.06, 9.236, 6.003], [2.875, 1.327, 7.048], [4.706, 3.47, 19.795], [3.12, 4.274, 8.268], [8.546, 5.795, 5.351], [8.074, 4.664, 11.094], [6.659, 9.455, 12.042], [1.636, 7.568, 6.07], [9.207, 8.786, 11.909], [5.764, 4.244, 8.243], [7.294, 5.46, 9.942], [3.462, 1.896, 10.827], [8.265, 1.59, 6.179], [5.102, 7.75, 8.466], [1.146, 7.281, 10.428], [4.58, 2.829, 10.111], [7.837, 10.13, 9.915], [0.289, 7.352, 5.143], [3.415, 0.221, 6.004], [9.549, 5.404, 11.123], [2.179, 8.514, 10.608], [9.588, 9.929, 8.007], [10.256, 3.354, 17.729], [3.529, 0.309, 10.52], [8.571, 0.852, 12.143], [7.849, 1.303, 7.757], [10.303, 8.498, 8.057], [2.657, 5.803, 8.317], [1.607, 6.019, 9.518], [7.112, 9.356, 7.375], [8.732, 4.411, 6.17], [4.313, 8.902, 7.554], [8.168, 8.371, 5.142], [0.992, 1.74, 9.245], [3.597, 2.1, 12.415], [10.442, 7.951, 9.574], [4.19, 2.051, 7.693], [7.878, 3.098, 5.677], [4.795, 10.103, 17.786], [1.379, 8.47, 14.871], [1.381, 6.079, 19.847], [1.961, 4.095, 13.551], [1.3, 4.435, 23.528], [3.088, 3.714, 17.894], [4.802, 4.436, 23.529], [1.301, 9.685, 23.529], [10.053, 2.026, 21.519], [4.845, 0.917, 19.764], [8.286, 3.085, 10.721], [8.301, 9.684, 23.528], [5.57, 7.285, 15.866], [4.654, 5.0, 18.384], [6.654, 7.7, 19.426], [4.803, 9.684, 23.529], [3.049, 7.737, 19.455], [6.552, 10.002, 21.709], [6.55, 2.028, 21.52], [10.053, 10.001, 21.708], [8.693, 8.696, 19.364], [5.43, 9.204, 16.1], [1.327, 4.831, 18.167], [3.051, 8.534, 23.1], [4.798, 7.244, 23.466], [1.284, 3.38, 19.63], [10.052, 3.284, 23.102], [6.666, 6.686, 14.341], [4.802, 5.869, 21.999], [8.304, 4.435, 23.53], [8.304, 7.243, 23.469], [4.803, 1.994, 23.476], [10.358, 7.487, 19.338], [3.051, 4.753, 21.71], [4.818, 8.773, 19.376], [9.506, 0.49, 17.934], [10.052, 4.748, 21.706], [6.552, 3.284, 23.102], [10.052, 8.533, 23.1], [10.008, 5.827, 18.101], [1.302, 7.242, 23.473], [4.803, 0.622, 22.003], [3.046, 7.28, 21.515], [4.878, 6.277, 19.908], [1.302, 1.994, 23.475], [6.44, 3.986, 18.117], [8.468, 4.596, 18.186], [3.414, 4.764, 14.906], [3.054, 2.032, 21.521], [8.116, 0.773, 19.906], [10.171, 2.022, 19.372], [3.052, 3.286, 23.104], [1.318, 0.93, 19.864], [1.369, 8.668, 19.78], [3.0, 2.191, 19.392], [6.553, 4.752, 21.711], [6.553, 7.277, 21.517], [6.357, 2.342, 19.473], [8.051, 6.108, 19.742], [8.382, 3.2, 19.558], [3.171, 0.938, 17.73], [8.303, 0.619, 22.002], [1.301, 5.871, 21.999], [5.139, 4.946, 16.261], [5.93, 1.64, 17.427], [8.302, 1.993, 23.471], [1.303, 0.621, 22.002], [7.24, 4.815, 12.485], [8.304, 5.868, 22.0], [10.055, 7.277, 21.517], [6.552, 8.534, 23.099], [3.053, 10.005, 21.712], [1.622, 1.146, 16.329], [3.056, 6.302, 17.99], [6.85, 2.245, 14.657], [9.661, 2.297, 15.691], [3.169, 8.732, 17.399], [6.054, 3.089, 16.178], [1.584, 1.706, 13.64], [6.258, 6.77, 17.706], [1.822, 10.308, 12.542], [3.736, 6.855, 15.236], [5.405, 2.019, 13.278], [10.526, 8.724, 13.416], [0.639, 7.825, 17.446], [1.717, 5.503, 16.067], [0.537, 4.786, 12.296], [4.236, 2.911, 15.342], [8.015, 3.702, 16.285], [2.059, 7.526, 16.317], [5.78, 6.909, 11.884]]}, "run_times": ["melt and quench of 2 cells with the learned potential PET-MAD, 64 runs (163 atoms): 2,090 to 4,747 s each on 4 vCPUs (AMD EPYC, Intel Xeon).", "r²SCAN relaxation, 121 runs (163 atoms): 178 to 1,068 s each on 16 vCPUs (AMD EPYC, Intel Xeon).", "HSE06 single point, 3 runs (163 atoms): 569 to 988 s each on 16 vCPUs (AMD EPYC, Intel Xeon)."]}